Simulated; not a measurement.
{"material": "HfN on β-Ga₂O₃(001)", "family": "contacts to zinc oxide and gallium oxide", "design": {"semiconductor": "beta-Ga2O3", "face": "(001)", "contact": "HfN"}, "name": "HfN on β-Ga₂O₃(001)", "semiconductor": "beta-Ga2O3", "semiconductor_face": "(001)", "contact": "HfN", "contact_structure": "rock salt", "contact_space_group": "Fm-3m", "spin": "none, so any magnetic order is left out", "terminating_element": null, "segregated_element": null, "method": "Periodic cells of alternating semiconductor and contact, each with two interfaces and its own orientation of the contact, which takes the strain. The learned potential PET-MAD chose each cell's endings and arrangement. The DFT code then relaxed all but the semiconductor's middle in r²SCAN (PAW, 480 eV). A barrier joins r²SCAN's Fermi level to the bulk's HSE06 band edges through the electrostatic potential in that middle. It and the interface energy are means of the cell's two interfaces. The interface energy is against the bulk semiconductor and the strained contact, whose strain energy is the learned potential's, at the chemical potentials given, which are in the middle of any range that is left free, and against the pure element for any added atoms. That with no reservoir has each cell at the potentials that favour it least, of those that the two crystals allow. A relaxation has settled once its forces are under 0.12 eV/Å and the next step promises under 0.03 eV, or once they are under 0.35 eV/Å and two steps have gained under 0.03 eV.", "check_against_measurements": {"summary": "This method failed its comparison with measurements on such contacts. Against published electron barriers of 28 contacts on ZnO and β-Ga₂O₃, it was 0.57 eV off (root mean square), and 0.28 eV too low on average. The difference between two contacts was 0.75 eV off, which is worse than the 0.25 eV of predicting none, as it makes barriers vary with the metal far more than measured ones do. Compounds and interface energies are unchecked. That comparison came before the search was made to favour stoichiometric faces, and a rerun of most of its cases was still worse than predicting none. The calculated gaps of ZnO and β-Ga₂O₃ are only 2.50 and 4.19 eV, against a measured 3.35 (as quoted in Allen's thesis, University of Canterbury, 2008) and 4.88 (as quoted by Mock et al., Physical Review B 96, 245205, 2017), so hole barriers are probably too low. So these values are this method's, and aren't known to be a real contact's.", "properties": {}}, "notes": ["every interface is clean and at 0 K; the search lets the outer 3 to 4 Å of each crystal mix, which for a reactive metal can take up most or all of the contact, as that may be only 11 Å thick", "the search is short and can miss the lowest arrangement, and the barriers have no image lowering or band bending", "the k-mesh is shifted to leave out the zone's centre, so states at a band's very edge aren't sampled; a negative barrier means that the Fermi level lies in the band, and its size is rough", "in choosing the cells, any more or less O than a stoichiometric face has was priced at whichever end of the semiconductor's range of chemical potentials favours it least"], "caution": "Some of these results are doubtful; see the notes after them.", "electron_barrier_eV": -0.14, "hole_barrier_eV": 4.33, "hse06_band_gap_eV": 4.19, "interface_energy_J_per_m2": -1.59, "interface_energy_with_no_reservoir_J_per_m2": 1.12, "values_are": "means over the cells", "cells_without_a_result": 0, "barrier_standard_error_eV": 0.19, "barrier_standard_error_is": "from the 0.27 eV by which such a contact's cells usually scatter", "chemical_potentials_against_the_elements_eV": {"Ga": -2.61, "O": -1.74, "Hf": -1.88, "N": -1.88}, "cells": [{"contact_face": "(110)", "contact_strains_percent": [0.7, -4.2], "area_angstrom2": 55.9, "formula": "Ga48Hf32N29O79", "electron_barrier_eV": -0.24, "hole_barrier_eV": 4.42, "interface_energy_J_per_m2": -1.33, "k_mesh": [4, 4, 1], "largest_force_eV_per_angstrom": 0.084, "relaxation_settled": true, "thickest_mixed_layer_angstrom": 1.8, "contact_atoms": 61, "contact_atoms_over_3.6_angstrom_from_the_semiconductors": 31, "structure_from_the_learned_potential": {"lattice_angstrom": [[4.557, 6.128, 0.0], [-4.557, 6.128, 0.0], [2.04, -0.612, 38.621]], "species": ["Hf", "Hf", "Hf", "Hf", "N", "N", "N", "N", "N", "N", "Hf", "Hf", "Hf", "Hf", "N", "N", "O", "O", "Hf", "N", "N", "Hf", "Hf", "O", "O", "O", "Hf", "O", "Ga", "O", "O", "O", "O", "Ga", "Ga", "Ga", "Ga", "O", "O", "O", "O", "O", "Ga", "Ga", "O", "Ga", "O", "O", "Ga", "Ga", "Ga", "O", "O", "O", "O", "O", "O", "Ga", "Ga", "Ga", "O", "O", "O", "Ga", "Ga", "Ga", "O", "O", "O", "O", "O", "O", "Ga", "Ga", "Ga", "O", "O", "O", "Ga", "Ga", "Ga", "O", "O", "O", "O", "O", "O", "Ga", "Ga", "Ga", "O", "O", "O", "Ga", "Ga", "Ga", "O", "O", "O", "O", "O", "O", "Ga", "Ga", "Ga", "O", "O", "O", "Ga", "Ga", "Ga", "O", "O", "O", "O", "O", "O", "Ga", "Ga", "Ga", "O", "O", "O", "Ga", "Ga", "Ga", "O", "O", "O", "O", "O", "O", "Ga", "Ga", "Ga", "O", "O", "Ga", "O", "Ga", "Ga", "O", "O", "O", "Ga", "O", "O", "Hf", "O", "Hf", "Hf", "Hf", "N", "O", "N", "N", "N", "Hf", "N", "Hf", "N", "N", "Hf", "Hf", "N", "N", "N", "N", "Hf", "Hf", "Hf", "Hf", "N", "N", "N", "N", "Hf", "Hf", "Hf", "Hf", "N", "N", "N", "N", "Hf", "Hf", "Hf", "Hf"], "cartesian_positions_angstrom": [[1.732, 3.225, -16.878], [1.714, 9.357, -16.858], [1.716, 6.269, -16.793], [-2.833, 6.268, -16.76], [3.999, 6.286, -16.808], [-0.562, 6.278, -16.801], [-0.554, 9.351, -16.792], [-0.558, 3.202, -16.785], [-2.818, 7.832, -15.315], [1.726, 7.906, -15.206], [-0.65, 1.637, -15.201], [-0.454, 7.787, -15.182], [-0.592, 10.896, -15.169], [-0.536, 4.776, -15.172], [-2.829, 4.729, -15.157], [1.716, 4.69, -15.104], [-0.418, 3.178, -13.821], [3.648, 6.286, -13.718], [1.819, 3.02, -13.67], [-0.525, 9.329, -13.668], [-0.376, 6.266, -13.638], [1.574, 9.552, -13.452], [1.623, 6.094, -12.635], [-3.253, 7.46, -12.517], [2.254, 8.032, -12.394], [1.701, 4.149, -11.987], [-1.537, 6.424, -11.955], [-2.392, 4.632, -11.857], [-0.465, 1.319, -11.814], [0.319, 6.388, -11.014], [3.046, 6.167, -10.967], [-0.241, 2.708, -10.56], [-1.915, 7.917, -10.35], [1.482, 3.343, -10.304], [-2.046, 3.216, -10.029], [1.8, 6.858, -9.622], [-1.562, 6.782, -8.97], [-1.611, 4.822, -8.916], [1.544, 4.612, -8.939], [0.089, 6.8, -8.126], [2.948, 6.64, -8.068], [-3.075, 6.71, -7.929], [0.027, 4.817, -7.553], [2.907, 4.868, -7.419], [-1.517, 9.031, -7.376], [-2.939, 4.912, -7.265], [-0.042, 2.918, -7.308], [1.558, 9.123, -7.234], [3.041, 8.028, -6.855], [0.039, 8.176, -6.804], [1.476, 2.037, -6.779], [-1.407, 5.208, -6.264], [-0.043, 11.166, -6.353], [1.451, 5.092, -6.284], [3.04, 7.615, -5.075], [0.002, 7.665, -5.069], [-3.04, 7.639, -5.051], [-1.519, 4.751, -4.484], [0.0, 10.878, -4.484], [1.519, 4.751, -4.484], [-1.519, 9.885, -4.196], [0.0, 3.757, -4.196], [1.519, 9.885, -4.196], [-1.519, 7.976, -3.866], [0.0, 1.848, -3.866], [1.519, 7.976, -3.866], [-1.519, 6.085, -3.178], [0.0, 12.213, -3.178], [1.519, 6.085, -3.178], [3.038, 8.141, -2.462], [0.0, 8.141, -2.462], [-3.038, 8.141, -2.462], [3.038, 6.251, -1.775], [0.0, 6.251, -1.775], [-3.038, 6.251, -1.775], [3.038, 4.341, -1.445], [0.0, 4.341, -1.445], [-3.038, 4.341, -1.445], [-1.519, 3.348, -1.156], [0.0, 9.476, -1.156], [1.519, 3.348, -1.156], [-1.519, 6.604, -0.616], [0.0, 0.476, -0.616], [1.519, 6.604, -0.616], [-1.519, 2.88, 0.616], [0.0, 9.008, 0.616], [1.519, 2.88, 0.616], [-1.519, 6.136, 1.156], [0.0, 0.008, 1.156], [1.519, 6.136, 1.156], [3.038, 5.143, 1.445], [0.0, 5.143, 1.445], [-3.038, 5.143, 1.445], [-1.519, 9.361, 1.775], [0.0, 3.233, 1.775], [1.519, 9.361, 1.775], [-1.519, 7.471, 2.462], [0.0, 1.343, 2.462], [1.519, 7.471, 2.462], [-1.519, 3.399, 3.178], [0.0, 9.527, 3.178], [1.519, 3.399, 3.178], [3.038, 7.636, 3.866], [0.0, 7.636, 3.866], [-3.038, 7.636, 3.866], [3.038, 5.727, 4.196], [0.0, 5.727, 4.196], [-3.038, 5.727, 4.196], [-1.519, 4.734, 4.484], [0.0, 10.861, 4.484], [1.519, 4.734, 4.484], [-1.516, 8.028, 5.039], [-0.002, 1.89, 5.032], [1.522, 7.984, 5.076], [-1.55, 4.264, 6.278], [-0.008, 10.42, 6.3], [1.546, 4.399, 6.323], [0.026, 1.391, 6.76], [-1.525, 7.542, 6.772], [1.529, 7.467, 6.804], [-3.025, 6.559, 7.117], [-0.017, 6.565, 7.217], [3.072, 6.605, 7.307], [-0.02, 4.648, 7.376], [-3.058, 4.687, 7.43], [3.058, 4.666, 7.497], [0.071, 2.775, 8.012], [-1.552, 8.848, 8.118], [1.526, 8.765, 8.262], [-1.581, 4.78, 8.808], [0.062, 10.89, 8.862], [1.65, 4.789, 9.04], [-1.362, 2.796, 9.21], [-0.103, 8.883, 9.333], [1.591, 2.956, 9.753], [-3.092, 7.181, 9.893], [0.038, 7.059, 9.993], [-1.556, 6.119, 10.128], [3.08, 7.231, 10.272], [0.052, 12.114, 10.372], [1.564, 6.091, 10.38], [-0.155, 3.392, 10.549], [-1.243, 9.292, 10.787], [-2.001, 5.545, 11.796], [-0.018, 10.2, 11.995], [1.493, 5.652, 12.195], [1.453, 8.875, 12.232], [-0.997, 2.769, 12.282], [1.198, 2.4, 12.468], [-2.716, 6.746, 13.186], [1.464, 4.069, 13.604], [1.334, 7.264, 13.623], [3.571, 7.29, 13.681], [-0.921, 10.216, 13.717], [-0.628, 4.07, 13.8], [-0.793, 7.215, 13.814], [-3.063, 5.715, 15.131], [3.844, 5.741, 15.164], [1.498, 5.659, 15.189], [-0.826, 5.623, 15.298], [1.509, 2.65, 15.295], [1.437, 8.673, 15.299], [-0.793, 8.715, 15.326], [-0.838, 2.595, 15.339], [-0.792, 10.304, 16.844], [3.761, 7.164, 16.863], [-0.804, 7.206, 16.895], [-0.802, 4.13, 16.917], [1.469, 10.278, 16.828], [-3.079, 7.216, 16.876], [1.493, 4.159, 16.929], [1.479, 7.177, 16.931], [1.485, 2.607, 18.523], [1.483, 5.664, 18.564], [1.478, 8.75, 18.506], [-3.071, 5.665, 18.504], [3.774, 5.675, 18.524], [-0.801, 2.592, 18.524], [-0.806, 5.673, 18.537], [-0.795, 8.75, 18.538], [-0.797, 4.149, 20.157], [-0.797, 7.187, 20.175], [-0.796, 10.29, 20.157], [3.762, 7.184, 20.18], [1.489, 7.207, 20.166], [1.478, 10.272, 20.158], [-3.083, 7.201, 20.155], [1.486, 4.135, 20.169]]}, "structure_relaxed_in_r2scan": {"lattice_angstrom": [[4.557, 6.128, 0.0], [-4.557, 6.128, 0.0], [2.059, -0.606, 38.551]], "species": ["Hf", "Hf", "Hf", "Hf", "N", "N", "N", "N", "N", "N", "Hf", "Hf", "Hf", "Hf", "N", "N", "O", "O", "Hf", "N", "N", "Hf", "Hf", "O", "O", "O", "Hf", "O", "Ga", "O", "O", "O", "O", "Ga", "Ga", "Ga", "Ga", "O", "O", "O", "O", "O", "Ga", "Ga", "O", "Ga", "O", "O", "Ga", "Ga", "Ga", "O", "O", "O", "O", "O", "O", "Ga", "Ga", "Ga", "O", "O", "O", "Ga", "Ga", "Ga", "O", "O", "O", "O", "O", "O", "Ga", "Ga", "Ga", "O", "O", "O", "Ga", "Ga", "Ga", "O", "O", "O", "O", "O", "O", "Ga", "Ga", "Ga", "O", "O", "O", "Ga", "Ga", "Ga", "O", "O", "O", "O", "O", "O", "Ga", "Ga", "Ga", "O", "O", "O", "Ga", "Ga", "Ga", "O", "O", "O", "O", "O", "O", "Ga", "Ga", "Ga", "O", "O", "O", "Ga", "Ga", "Ga", "O", "O", "O", "O", "O", "O", "Ga", "Ga", "Ga", "O", "O", "Ga", "O", "Ga", "Ga", "O", "O", "O", "Ga", "O", "O", "Hf", "O", "Hf", "Hf", "Hf", "N", "O", "N", "N", "N", "Hf", "N", "Hf", "N", "N", "Hf", "Hf", "N", "N", "N", "N", "Hf", "Hf", "Hf", "Hf", "N", "N", "N", "N", "Hf", "Hf", "Hf", "Hf", "N", "N", "N", "N", "Hf", "Hf", "Hf", "Hf"], "cartesian_positions_angstrom": [[1.753, 3.24, -16.842], [1.735, 9.347, -16.826], [1.746, 6.281, -16.76], [-2.813, 6.275, -16.731], [4.032, 6.298, -16.779], [-0.543, 6.27, -16.763], [-0.53, 9.362, -16.748], [-0.532, 3.213, -16.742], [-2.804, 7.841, -15.283], [1.747, 7.923, -15.139], [-0.609, 1.654, -15.197], [-0.443, 7.781, -15.169], [-0.579, 10.904, -15.155], [-0.502, 4.776, -15.14], [-2.803, 4.742, -15.148], [1.742, 4.704, -15.051], [-0.402, 3.167, -13.777], [3.677, 6.317, -13.665], [1.849, 3.035, -13.642], [-0.498, 9.336, -13.65], [-0.338, 6.259, -13.595], [1.596, 9.52, -13.491], [1.664, 6.102, -12.655], [-3.195, 7.434, -12.485], [2.24, 8.037, -12.336], [1.734, 4.176, -11.954], [-1.482, 6.422, -11.928], [-2.311, 4.592, -11.759], [-0.432, 1.294, -11.865], [0.355, 6.428, -10.966], [3.078, 6.191, -10.94], [-0.219, 2.703, -10.608], [-1.882, 7.934, -10.325], [1.494, 3.334, -10.303], [-1.989, 3.342, -10.204], [1.863, 7.062, -9.726], [-1.567, 6.779, -8.968], [-1.615, 4.822, -8.911], [1.524, 4.494, -8.866], [0.047, 6.783, -8.076], [2.883, 6.667, -8.1], [-3.072, 6.716, -7.912], [0.028, 4.815, -7.562], [2.879, 4.886, -7.451], [-1.516, 9.044, -7.292], [-2.959, 4.917, -7.266], [-0.066, 2.918, -7.237], [1.531, 9.125, -7.199], [3.012, 8.025, -6.868], [0.024, 8.152, -6.793], [1.47, 2.043, -6.779], [-1.429, 5.196, -6.25], [-0.063, 11.213, -6.342], [1.449, 5.117, -6.266], [3.033, 7.629, -5.059], [0.002, 7.664, -5.036], [-3.042, 7.648, -5.03], [-1.519, 4.751, -4.484], [0.0, 10.878, -4.484], [1.519, 4.751, -4.484], [-1.519, 9.885, -4.196], [0.0, 3.757, -4.196], [1.519, 9.885, -4.196], [-1.519, 7.976, -3.866], [0.0, 1.848, -3.866], [1.519, 7.976, -3.866], [-1.519, 6.085, -3.178], [0.0, 12.213, -3.178], [1.519, 6.085, -3.178], [3.038, 8.141, -2.462], [0.0, 8.141, -2.462], [-3.038, 8.141, -2.462], [3.038, 6.251, -1.775], [0.0, 6.251, -1.775], [-3.038, 6.251, -1.775], [3.038, 4.341, -1.445], [0.0, 4.341, -1.445], [-3.038, 4.341, -1.445], [-1.519, 3.348, -1.156], [0.0, 9.476, -1.156], [1.519, 3.348, -1.156], [-1.519, 6.604, -0.616], [0.0, 0.476, -0.616], [1.519, 6.604, -0.616], [-1.519, 2.88, 0.616], [0.0, 9.008, 0.616], [1.519, 2.88, 0.616], [-1.519, 6.136, 1.156], [0.0, 0.008, 1.156], [1.519, 6.136, 1.156], [3.038, 5.143, 1.445], [0.0, 5.143, 1.445], [-3.038, 5.143, 1.445], [-1.519, 9.361, 1.775], [0.0, 3.233, 1.775], [1.519, 9.361, 1.775], [-1.519, 7.471, 2.462], [0.0, 1.343, 2.462], [1.519, 7.471, 2.462], [-1.519, 3.399, 3.178], [0.0, 9.527, 3.178], [1.519, 3.399, 3.178], [3.038, 7.636, 3.866], [0.0, 7.636, 3.866], [-3.038, 7.636, 3.866], [3.038, 5.727, 4.196], [0.0, 5.727, 4.196], [-3.038, 5.727, 4.196], [-1.519, 4.734, 4.484], [0.0, 10.861, 4.484], [1.519, 4.734, 4.484], [-1.519, 7.999, 5.019], [-0.006, 1.871, 5.013], [1.519, 7.969, 5.045], [-1.554, 4.283, 6.271], [-0.012, 10.398, 6.271], [1.526, 4.355, 6.3], [-0.003, 1.385, 6.767], [-1.538, 7.516, 6.775], [1.512, 7.471, 6.799], [-3.051, 6.544, 7.064], [-0.023, 6.535, 7.165], [3.045, 6.558, 7.226], [-0.02, 4.629, 7.414], [-3.073, 4.677, 7.438], [3.038, 4.625, 7.486], [-0.004, 2.76, 8.002], [-1.553, 8.828, 8.09], [1.502, 8.762, 8.228], [-1.624, 4.789, 8.833], [0.024, 10.88, 8.816], [1.598, 4.76, 9.008], [-1.402, 2.793, 9.24], [-0.122, 8.846, 9.322], [1.562, 2.945, 9.843], [-3.142, 7.168, 9.854], [-0.009, 7.02, 9.986], [-1.617, 6.113, 10.201], [3.055, 7.19, 10.221], [0.016, 12.091, 10.347], [1.532, 6.079, 10.367], [-0.184, 3.399, 10.55], [-1.27, 9.269, 10.756], [-2.15, 5.675, 11.89], [-0.018, 10.177, 11.975], [1.502, 5.658, 12.179], [1.46, 8.893, 12.23], [-0.985, 2.796, 12.325], [1.217, 2.472, 12.436], [-2.71, 6.888, 13.35], [1.496, 4.106, 13.627], [1.356, 7.261, 13.645], [3.628, 7.301, 13.671], [-0.874, 10.249, 13.71], [-0.598, 4.102, 13.806], [-0.754, 7.248, 13.829], [-3.034, 5.735, 15.202], [3.863, 5.758, 15.208], [1.536, 5.684, 15.192], [-0.774, 5.629, 15.314], [1.549, 2.627, 15.26], [1.486, 8.694, 15.311], [-0.744, 8.75, 15.345], [-0.798, 2.606, 15.351], [-0.747, 10.314, 16.862], [3.801, 7.188, 16.883], [-0.765, 7.224, 16.894], [-0.765, 4.142, 16.931], [1.516, 10.279, 16.849], [-3.035, 7.252, 16.898], [1.533, 4.173, 16.91], [1.514, 7.176, 16.927], [1.529, 2.632, 18.526], [1.528, 5.68, 18.555], [1.524, 8.755, 18.511], [-3.031, 5.68, 18.498], [3.816, 5.677, 18.505], [-0.762, 2.609, 18.503], [-0.76, 5.692, 18.524], [-0.743, 8.76, 18.518], [-0.759, 4.157, 20.134], [-0.76, 7.206, 20.15], [-0.758, 10.298, 20.127], [3.8, 7.2, 20.131], [1.527, 7.214, 20.159], [1.522, 10.283, 20.154], [-3.042, 7.221, 20.145], [1.518, 4.148, 20.154]]}}, {"contact_face": "(111)", "contact_strains_percent": [6.6, -1.5], "area_angstrom2": 74.5, "formula": "Ga64Hf44N40O107", "electron_barrier_eV": -0.05, "hole_barrier_eV": 4.24, "interface_energy_J_per_m2": -1.86, "rough_electron_barriers_at_the_semiconductors_upper_and_lower_faces_from_the_field_in_its_middle_eV": [0.01, -0.11], "k_mesh": [4, 2, 1], "largest_force_eV_per_angstrom": 0.056, "relaxation_settled": true, "thickest_mixed_layer_angstrom": 0.4, "contact_atoms": 84, "contact_atoms_over_3.6_angstrom_from_the_semiconductors": 51, "structure_from_the_learned_potential": {"lattice_angstrom": [[-1.519, 6.128, 0.0], [-12.153, 0.0, 0.0], [-1.838, -2.914, 38.605]], "species": ["Hf", "Hf", "Hf", "Hf", "Hf", "Hf", "Hf", "N", "N", "N", "N", "N", "N", "N", "N", "Hf", "Hf", "O", "Hf", "Hf", "Hf", "O", "O", "O", "O", "O", "O", "O", "O", "Ga", "Ga", "O", "O", "Ga", "Ga", "O", "Ga", "O", "Ga", "Ga", "Ga", "O", "O", "O", "O", "O", "O", "O", "O", "Ga", "Ga", "Ga", "Ga", "O", "O", "O", "O", "Ga", "Ga", "Ga", "Ga", "O", "O", "O", "O", "O", "O", "O", "O", "Ga", "Ga", "Ga", "Ga", "O", "O", "O", "O", "Ga", "Ga", "Ga", "Ga", "O", "O", "O", "O", "O", "O", "O", "O", "Ga", "Ga", "Ga", "Ga", "O", "O", "O", "O", "Ga", "Ga", "Ga", "Ga", "O", "O", "O", "O", "O", "O", "O", "O", "Ga", "Ga", "Ga", "Ga", "O", "O", "O", "O", "Ga", "Ga", "Ga", "Ga", "O", "O", "O", "O", "O", "O", "O", "O", "Ga", "Ga", "Ga", "Ga", "O", "O", "O", "O", "Ga", "Ga", "Ga", "Ga", "O", "O", "O", "O", "O", "O", "O", "O", "Ga", "Ga", "Ga", "Ga", "O", "O", "O", "O", "Ga", "Ga", "Ga", "Ga", "O", "O", "O", "O", "O", "O", "O", "O", "Ga", "Ga", "Ga", "O", "Ga", "O", "Ga", "O", "O", "Ga", "Ga", "Ga", "O", "O", "O", "O", "O", "O", "O", "O", "O", "O", "Hf", "Hf", "Hf", "Hf", "Hf", "Hf", "Hf", "Hf", "N", "N", "N", "N", "N", "N", "N", "N", "Hf", "Hf", "Hf", "Hf", "Hf", "Hf", "Hf", "Hf", "N", "N", "N", "N", "N", "N", "N", "N", "Hf", "Hf", "Hf", "Hf", "Hf", "Hf", "Hf", "Hf", "N", "N", "N", "N", "N", "N", "N", "N", "Hf", "Hf", "Hf", "Hf", "Hf", "Hf", "Hf", "Hf", "N", "N", "N", "N", "N", "N", "N", "N"], "cartesian_positions_angstrom": [[-3.422, 0.447, -15.405], [-4.16, 3.473, -15.4], [-1.977, 5.709, -15.287], [-7.56, 4.195, -15.255], [-10.94, 4.882, -15.135], [-10.127, 1.872, -14.869], [-6.881, 1.148, -14.885], [-9.335, 3.773, -14.212], [-6.7, 5.985, -14.217], [-8.75, 0.471, -14.118], [-5.949, 3.09, -14.202], [-3.785, 5.219, -14.178], [-12.741, 4.563, -14.077], [-3.13, 2.106, -14.038], [-11.896, 1.262, -13.73], [-1.228, 2.727, -13.448], [-5.535, 4.78, -12.868], [-6.726, 1.105, -12.724], [-4.83, 1.686, -12.694], [-9.133, 5.315, -12.443], [-13.27, 5.778, -12.217], [-7.41, 4.291, -11.85], [-1.502, 3.764, -11.747], [-10.656, 4.266, -11.766], [-4.5, 3.465, -11.722], [-3.984, 0.236, -11.452], [-1.143, 0.13, -10.949], [-10.606, 0.188, -10.742], [-7.589, -0.02, -10.548], [-7.502, 3.337, -10.257], [-10.55, 3.429, -10.165], [-6.029, 2.187, -10.042], [-9.038, 2.366, -10.029], [-1.434, 3.271, -9.968], [-2.775, 0.305, -9.903], [-12.027, 2.358, -9.907], [-4.464, 3.146, -9.891], [-2.909, 2.191, -9.851], [-9.108, 0.462, -9.517], [-12.058, 0.513, -9.388], [-6.202, 0.412, -9.32], [-4.478, 4.731, -8.998], [-7.466, 4.648, -8.914], [-1.483, 4.692, -8.822], [-10.638, 4.692, -8.788], [-4.589, 0.602, -8.228], [-1.468, 0.6, -8.193], [-10.579, 0.636, -8.123], [-7.622, 0.622, -8.042], [-6.076, 4.874, -7.449], [-12.134, 4.825, -7.392], [-3.011, 4.873, -7.393], [-9.158, 4.845, -7.361], [-6.032, 2.933, -7.264], [-3.051, 2.93, -7.219], [-9.117, 2.943, -7.186], [-12.168, 2.905, -7.167], [-4.549, 1.9, -6.83], [-1.539, 1.925, -6.817], [-10.627, 1.961, -6.783], [-7.578, 2.022, -6.78], [-1.507, 5.217, -6.274], [-10.653, 5.215, -6.252], [-7.592, 5.165, -6.297], [-4.558, 5.206, -6.314], [-10.632, 1.481, -5.044], [-7.585, 1.502, -5.051], [-4.558, 1.475, -5.069], [-1.532, 1.471, -5.062], [-1.519, 4.751, -4.484], [-10.634, 4.751, -4.484], [-7.596, 4.751, -4.484], [-4.557, 4.751, -4.484], [-12.153, 3.757, -4.196], [-9.115, 3.757, -4.196], [-6.076, 3.757, -4.196], [-3.038, 3.757, -4.196], [-12.153, 1.848, -3.866], [-9.115, 1.848, -3.866], [-6.076, 1.848, -3.866], [-3.038, 1.848, -3.866], [-1.519, 6.085, -3.178], [-10.634, 6.085, -3.178], [-7.596, 6.085, -3.178], [-4.557, 6.085, -3.178], [-10.634, 2.013, -2.462], [-7.596, 2.013, -2.462], [-4.557, 2.013, -2.462], [-1.519, 2.013, -2.462], [-10.634, 0.123, -1.775], [-7.596, 0.123, -1.775], [-4.557, 0.123, -1.775], [-1.519, 0.123, -1.775], [-12.153, 4.341, -1.445], [-9.115, 4.341, -1.445], [-6.076, 4.341, -1.445], [-3.038, 4.341, -1.445], [-10.634, 3.348, -1.156], [-7.596, 3.348, -1.156], [-4.557, 3.348, -1.156], [-1.519, 3.348, -1.156], [-12.153, 0.476, -0.616], [-9.115, 0.476, -0.616], [-6.076, 0.476, -0.616], [-3.038, 0.476, -0.616], [-10.634, 2.88, 0.616], [-7.596, 2.88, 0.616], [-4.557, 2.88, 0.616], [-1.519, 2.88, 0.616], [-12.153, 0.008, 1.156], [-9.115, 0.008, 1.156], [-6.076, 0.008, 1.156], [-3.038, 0.008, 1.156], [-12.153, 5.143, 1.445], [-9.115, 5.143, 1.445], [-6.076, 5.143, 1.445], [-3.038, 5.143, 1.445], [-12.153, 3.233, 1.775], [-9.115, 3.233, 1.775], [-6.076, 3.233, 1.775], [-3.038, 3.233, 1.775], [-12.153, 1.343, 2.462], [-9.115, 1.343, 2.462], [-6.076, 1.343, 2.462], [-3.038, 1.343, 2.462], [-10.634, 3.399, 3.178], [-7.596, 3.399, 3.178], [-4.557, 3.399, 3.178], [-1.519, 3.399, 3.178], [-10.634, 1.509, 3.866], [-7.596, 1.509, 3.866], [-4.557, 1.509, 3.866], [-1.519, 1.509, 3.866], [-12.153, 5.727, 4.196], [-9.115, 5.727, 4.196], [-6.076, 5.727, 4.196], [-3.038, 5.727, 4.196], [-10.634, 4.734, 4.484], [-7.596, 4.734, 4.484], [-4.557, 4.734, 4.484], [-1.519, 4.734, 4.484], [-12.156, 1.87, 5.05], [-9.122, 1.871, 5.061], [-6.064, 1.888, 5.049], [-3.04, 1.881, 5.088], [-10.622, 4.237, 6.251], [-7.595, 4.265, 6.274], [-4.546, 4.308, 6.316], [-1.544, 4.313, 6.314], [-12.134, 1.382, 6.781], [-6.092, 1.381, 6.781], [-3.052, 1.423, 6.839], [-9.106, 1.424, 6.818], [-7.6, 0.388, 7.085], [-1.522, 0.474, 7.239], [-10.626, 0.42, 7.233], [-4.563, 0.434, 7.247], [-12.113, 4.63, 7.341], [-6.107, 4.626, 7.402], [-9.113, 4.606, 7.399], [-3.053, 4.686, 7.461], [-12.135, 2.757, 8.072], [-6.096, 2.734, 8.102], [-9.158, 2.738, 8.163], [-3.062, 2.698, 8.324], [-10.637, 4.838, 8.772], [-7.59, 4.75, 8.855], [-4.516, 4.805, 8.914], [-1.66, 4.778, 8.921], [-4.697, 2.864, 9.408], [-1.331, 2.903, 9.412], [-10.581, 2.992, 9.566], [-7.69, 0.98, 9.691], [-7.592, 2.925, 9.696], [-1.593, 1.093, 10.022], [-9.255, 0.068, 9.999], [-4.682, 1.008, 10.071], [-10.806, 1.076, 10.079], [-3.128, 0.045, 10.13], [-7.748, 6.088, 10.109], [-1.641, 6.094, 10.207], [-12.105, 3.545, 10.591], [-5.931, 3.323, 10.74], [-9.138, 3.21, 10.8], [-11.008, 5.713, 11.799], [-7.931, 5.377, 11.819], [-1.496, 5.325, 11.947], [-4.513, 5.925, 12.005], [-3.558, 2.93, 12.028], [-7.324, 1.767, 12.069], [-0.494, 1.942, 12.37], [-11.979, 3.896, 12.68], [-5.579, 2.521, 12.749], [-8.689, 3.124, 12.901], [-10.99, 0.863, 12.948], [-2.348, 1.613, 13.157], [-7.954, 0.144, 13.139], [-3.146, 4.658, 13.171], [-6.364, 5.432, 13.176], [-10.74, 2.654, 14.242], [-4.282, 1.126, 14.31], [-1.737, 3.419, 14.31], [-4.988, 4.132, 14.328], [-11.554, 5.633, 14.328], [-8.312, 4.882, 14.388], [-1.076, 0.285, 14.415], [-7.527, 1.85, 14.528], [-10.173, 4.382, 15.568], [-6.899, 3.64, 15.587], [-6.116, 0.576, 15.628], [-9.409, 1.356, 15.612], [-12.622, 2.099, 15.657], [-13.386, 5.163, 15.659], [-3.714, 2.854, 15.668], [-4.469, 5.927, 15.705], [-6.341, 5.411, 16.933], [-5.577, 2.357, 16.905], [-8.067, 0.057, 16.887], [-8.814, 3.122, 16.885], [-11.258, 0.822, 16.903], [-12.014, 3.892, 16.9], [-2.307, 1.599, 16.935], [-3.076, 4.657, 16.936], [-7.457, 1.843, 18.175], [-8.222, 4.909, 18.18], [-10.698, 2.603, 18.212], [-11.454, 5.669, 18.215], [-1.724, 3.38, 18.236], [-0.964, 0.321, 18.247], [-4.954, 4.15, 18.196], [-4.19, 1.083, 18.192], [-6.086, 0.552, 19.431], [-6.858, 3.653, 19.429], [-9.318, 1.333, 19.48], [-10.097, 4.39, 19.488], [-12.546, 2.101, 19.554], [-13.308, 5.149, 19.558], [-3.572, 2.881, 19.499], [-4.335, 5.936, 19.505], [-8.716, 3.131, 20.706], [-7.943, 0.051, 20.702], [-11.919, 3.892, 20.801], [-11.19, 0.807, 20.777], [-3.045, 4.676, 20.848], [-2.302, 1.561, 20.797], [-6.192, 5.444, 20.712], [-5.508, 2.356, 20.624], [-7.361, 1.845, 21.942], [-8.12, 4.913, 21.958], [-10.538, 2.663, 22.087], [-11.311, 5.632, 22.126], [-1.744, 3.391, 22.157], [-0.83, 0.282, 22.071], [-4.94, 4.096, 21.989], [-4.201, 1.123, 21.978]]}, "structure_relaxed_in_r2scan": {"lattice_angstrom": [[-1.519, 6.128, 0.0], [-12.153, 0.0, 0.0], [-1.879, -2.863, 38.62]], "species": ["Hf", "Hf", "Hf", "Hf", "Hf", "Hf", "Hf", "N", "N", "N", "N", "N", "N", "N", "N", "Hf", "Hf", "O", "Hf", "Hf", "Hf", "O", "O", "O", "O", "O", "O", "O", "O", "Ga", "Ga", "O", "O", "Ga", "Ga", "O", "Ga", "O", "Ga", "Ga", "Ga", "O", "O", "O", "O", "O", "O", "O", "O", "Ga", "Ga", "Ga", "Ga", "O", "O", "O", "O", "Ga", "Ga", "Ga", "Ga", "O", "O", "O", "O", "O", "O", "O", "O", "Ga", "Ga", "Ga", "Ga", "O", "O", "O", "O", "Ga", "Ga", "Ga", "Ga", "O", "O", "O", "O", "O", "O", "O", "O", "Ga", "Ga", "Ga", "Ga", "O", "O", "O", "O", "Ga", "Ga", "Ga", "Ga", "O", "O", "O", "O", "O", "O", "O", "O", "Ga", "Ga", "Ga", "Ga", "O", "O", "O", "O", "Ga", "Ga", "Ga", "Ga", "O", "O", "O", "O", "O", "O", "O", "O", "Ga", "Ga", "Ga", "Ga", "O", "O", "O", "O", "Ga", "Ga", "Ga", "Ga", "O", "O", "O", "O", "O", "O", "O", "O", "Ga", "Ga", "Ga", "Ga", "O", "O", "O", "O", "Ga", "Ga", "Ga", "Ga", "O", "O", "O", "O", "O", "O", "O", "O", "Ga", "Ga", "Ga", "O", "Ga", "O", "Ga", "O", "O", "Ga", "Ga", "Ga", "O", "O", "O", "O", "O", "O", "O", "O", "O", "O", "Hf", "Hf", "Hf", "Hf", "Hf", "Hf", "Hf", "Hf", "N", "N", "N", "N", "N", "N", "N", "N", "Hf", "Hf", "Hf", "Hf", "Hf", "Hf", "Hf", "Hf", "N", "N", "N", "N", "N", "N", "N", "N", "Hf", "Hf", "Hf", "Hf", "Hf", "Hf", "Hf", "Hf", "N", "N", "N", "N", "N", "N", "N", "N", "Hf", "Hf", "Hf", "Hf", "Hf", "Hf", "Hf", "Hf", "N", "N", "N", "N", "N", "N", "N", "N"], "cartesian_positions_angstrom": [[-3.398, 0.386, -15.448], [-4.123, 3.416, -15.44], [-1.962, 5.64, -15.282], [-7.539, 4.146, -15.249], [-10.906, 4.823, -15.177], [-10.115, 1.802, -14.876], [-6.867, 1.102, -14.958], [-9.324, 3.742, -14.179], [-6.686, 5.954, -14.208], [-8.752, 0.419, -14.118], [-5.918, 3.028, -14.188], [-3.776, 5.157, -14.17], [-12.679, 4.431, -14.098], [-3.107, 2.043, -14.049], [-11.833, 1.141, -13.726], [-1.209, 2.609, -13.467], [-5.477, 4.732, -12.95], [-6.747, 1.054, -12.708], [-4.835, 1.644, -12.794], [-9.136, 5.347, -12.483], [-12.965, 5.621, -12.26], [-7.442, 4.306, -11.842], [-1.497, 3.698, -11.767], [-10.875, 4.462, -11.786], [-4.525, 3.392, -11.711], [-3.968, 0.214, -11.469], [-1.019, 0.096, -10.956], [-10.584, 0.285, -10.656], [-7.61, -0.04, -10.518], [-7.515, 3.386, -10.267], [-10.604, 3.516, -10.217], [-6.079, 2.24, -9.902], [-9.083, 2.459, -10.039], [-1.479, 3.267, -9.979], [-2.692, 0.251, -10.096], [-12.036, 2.424, -9.842], [-4.46, 3.123, -9.911], [-2.91, 2.135, -9.797], [-9.106, 0.532, -9.514], [-12.046, 0.55, -9.426], [-6.218, 0.433, -9.323], [-4.447, 4.747, -9.014], [-7.501, 4.668, -8.858], [-1.476, 4.678, -8.8], [-10.642, 4.71, -8.76], [-4.675, 0.614, -8.132], [-1.402, 0.613, -8.147], [-10.584, 0.65, -8.083], [-7.646, 0.653, -8.027], [-6.087, 4.916, -7.44], [-12.137, 4.849, -7.408], [-3.005, 4.905, -7.43], [-9.162, 4.858, -7.39], [-6.042, 2.987, -7.156], [-3.05, 2.954, -7.157], [-9.12, 2.962, -7.123], [-12.165, 2.943, -7.075], [-4.556, 1.936, -6.818], [-1.534, 1.938, -6.826], [-10.636, 1.976, -6.782], [-7.578, 2.038, -6.778], [-1.507, 5.22, -6.252], [-10.648, 5.224, -6.234], [-7.616, 5.184, -6.266], [-4.551, 5.218, -6.299], [-10.63, 1.498, -5.02], [-7.587, 1.52, -5.028], [-4.559, 1.496, -5.039], [-1.53, 1.496, -5.041], [-1.519, 4.751, -4.484], [-10.634, 4.751, -4.484], [-7.596, 4.751, -4.484], [-4.557, 4.751, -4.484], [-12.153, 3.757, -4.196], [-9.115, 3.757, -4.196], [-6.076, 3.757, -4.196], [-3.038, 3.757, -4.196], [-12.153, 1.848, -3.866], [-9.115, 1.848, -3.866], [-6.076, 1.848, -3.866], [-3.038, 1.848, -3.866], [-1.519, 6.085, -3.178], [-10.634, 6.085, -3.178], [-7.596, 6.085, -3.178], [-4.557, 6.085, -3.178], [-10.634, 2.013, -2.462], [-7.596, 2.013, -2.462], [-4.557, 2.013, -2.462], [-1.519, 2.013, -2.462], [-10.634, 0.123, -1.775], [-7.596, 0.123, -1.775], [-4.557, 0.123, -1.775], [-1.519, 0.123, -1.775], [-12.153, 4.341, -1.445], [-9.115, 4.341, -1.445], [-6.076, 4.341, -1.445], [-3.038, 4.341, -1.445], [-10.634, 3.348, -1.156], [-7.596, 3.348, -1.156], [-4.557, 3.348, -1.156], [-1.519, 3.348, -1.156], [-12.153, 0.476, -0.616], [-9.115, 0.476, -0.616], [-6.076, 0.476, -0.616], [-3.038, 0.476, -0.616], [-10.634, 2.88, 0.616], [-7.596, 2.88, 0.616], [-4.557, 2.88, 0.616], [-1.519, 2.88, 0.616], [-12.153, 0.008, 1.156], [-9.115, 0.008, 1.156], [-6.076, 0.008, 1.156], [-3.038, 0.008, 1.156], [-12.153, 5.143, 1.445], [-9.115, 5.143, 1.445], [-6.076, 5.143, 1.445], [-3.038, 5.143, 1.445], [-12.153, 3.233, 1.775], [-9.115, 3.233, 1.775], [-6.076, 3.233, 1.775], [-3.038, 3.233, 1.775], [-12.153, 1.343, 2.462], [-9.115, 1.343, 2.462], [-6.076, 1.343, 2.462], [-3.038, 1.343, 2.462], [-10.634, 3.399, 3.178], [-7.596, 3.399, 3.178], [-4.557, 3.399, 3.178], [-1.519, 3.399, 3.178], [-10.634, 1.509, 3.866], [-7.596, 1.509, 3.866], [-4.557, 1.509, 3.866], [-1.519, 1.509, 3.866], [-12.153, 5.727, 4.196], [-9.115, 5.727, 4.196], [-6.076, 5.727, 4.196], [-3.038, 5.727, 4.196], [-10.634, 4.734, 4.484], [-7.596, 4.734, 4.484], [-4.557, 4.734, 4.484], [-1.519, 4.734, 4.484], [-12.156, 1.859, 5.02], [-9.118, 1.86, 5.025], [-6.066, 1.87, 5.024], [-3.04, 1.861, 5.054], [-10.629, 4.24, 6.228], [-7.587, 4.252, 6.251], [-4.548, 4.299, 6.29], [-1.544, 4.296, 6.28], [-12.142, 1.394, 6.784], [-6.086, 1.394, 6.793], [-3.049, 1.432, 6.844], [-9.103, 1.419, 6.81], [-7.592, 0.381, 7.006], [-1.524, 0.454, 7.159], [-10.629, 0.41, 7.121], [-4.559, 0.423, 7.174], [-12.121, 4.63, 7.354], [-6.101, 4.618, 7.417], [-9.109, 4.596, 7.404], [-3.047, 4.669, 7.462], [-12.154, 2.766, 8.043], [-6.059, 2.736, 8.101], [-9.176, 2.744, 8.105], [-3.057, 2.722, 8.278], [-10.623, 4.851, 8.74], [-7.579, 4.749, 8.821], [-4.517, 4.82, 8.891], [-1.615, 4.795, 8.866], [-4.665, 2.879, 9.443], [-1.301, 2.922, 9.439], [-10.556, 2.987, 9.562], [-7.675, 0.98, 9.628], [-7.547, 2.918, 9.759], [-1.579, 1.094, 9.969], [-9.243, 0.082, 9.989], [-4.664, 1.008, 10.028], [-10.797, 1.07, 9.928], [-3.104, 0.054, 10.148], [-7.732, 6.1, 10.078], [-1.621, 6.102, 10.196], [-12.057, 3.554, 10.567], [-5.921, 3.34, 10.755], [-9.11, 3.213, 10.745], [-11.035, 5.783, 11.776], [-7.916, 5.384, 11.765], [-1.527, 5.334, 11.904], [-4.508, 5.897, 11.999], [-3.578, 2.89, 12.051], [-7.357, 1.782, 12.023], [-0.48, 1.961, 12.359], [-11.83, 3.888, 12.695], [-5.606, 2.452, 12.792], [-8.8, 3.071, 12.9], [-11.004, 0.862, 12.98], [-2.303, 1.621, 13.194], [-7.933, 0.118, 13.107], [-3.105, 4.639, 13.189], [-6.361, 5.446, 13.136], [-10.767, 2.61, 14.366], [-4.183, 1.098, 14.38], [-1.791, 3.385, 14.359], [-4.936, 4.158, 14.366], [-11.554, 5.611, 14.367], [-8.286, 4.871, 14.393], [-1.065, 0.271, 14.417], [-7.504, 1.838, 14.519], [-10.138, 4.372, 15.536], [-6.865, 3.632, 15.559], [-6.081, 0.578, 15.607], [-9.375, 1.338, 15.592], [-12.631, 2.086, 15.66], [-13.393, 5.142, 15.667], [-3.737, 2.828, 15.693], [-4.442, 5.917, 15.749], [-6.395, 5.384, 16.921], [-5.63, 2.336, 16.914], [-8.076, 0.028, 16.887], [-8.822, 3.108, 16.881], [-11.235, 0.815, 16.945], [-11.979, 3.892, 16.94], [-2.294, 1.597, 16.972], [-3.064, 4.644, 16.961], [-7.5, 1.814, 18.182], [-8.248, 4.884, 18.203], [-10.703, 2.59, 18.217], [-11.449, 5.664, 18.226], [-1.734, 3.372, 18.262], [-0.958, 0.312, 18.286], [-4.953, 4.141, 18.23], [-4.196, 1.083, 18.222], [-6.115, 0.54, 19.426], [-6.878, 3.63, 19.422], [-9.343, 1.324, 19.485], [-10.126, 4.376, 19.496], [-12.582, 2.091, 19.556], [-13.351, 5.13, 19.548], [-3.566, 2.886, 19.539], [-4.331, 5.935, 19.515], [-8.716, 3.128, 20.728], [-7.926, 0.046, 20.728], [-11.925, 3.901, 20.83], [-11.167, 0.81, 20.796], [-3.12, 4.65, 20.893], [-2.392, 1.543, 20.822], [-6.218, 5.432, 20.735], [-5.56, 2.335, 20.626], [-7.39, 1.834, 21.965], [-8.208, 4.884, 21.986], [-10.589, 2.652, 22.098], [-11.35, 5.636, 22.134], [-1.737, 3.397, 22.173], [-0.836, 0.274, 22.077], [-4.956, 4.084, 22.01], [-4.222, 1.112, 21.99]]}}], "notes_on_the_results": {"notes": ["in cells 1 and 2 one or more of the contact's atoms have at least four O neighbours, as in their oxide, which the mixed layer's thickness can miss; the barrier is that of this reacted interface", "in cells 1 and 2 the two interfaces together hold much more O than the semiconductor's formula gives, as the search could add and remove atoms; a real contact with less O to draw on could have another barrier", "at electron barriers under 0.31 eV the Fermi level is inside r²SCAN's own conduction band, whose electrons may hold the barrier up", "in 1 of its 2 cells the two crystals have mixed, so the interface isn't abrupt: the barrier there is that of the mixed layer found, and not of the contact's own crystal and face, and the interface energy includes the heat of that reaction, as far as this thin cell and short search let it go", "the search could add or remove atoms at the chemical potentials given, as if from a reservoir, and the interface energy includes what that gained; had the two crystals been their only source, with pure elements left over, the same cells would give 1.12 J/m², or less if those elements reacted in turn", "the valence edge is the highest level on the k-mesh, without spin–orbit coupling, so the gap and the hole barrier may be a little over this method's converged values"]}, "run_times": ["structure search with the learned potential PET-MAD, 5 runs (188 to 262 atoms): 812 to 1,978 s each on 16 vCPUs (AMD EPYC).", "r²SCAN relaxation, 2 runs (188 to 255 atoms): 408 to 1,006 s each on 16 vCPUs (Intel Xeon).", "r²SCAN single point (188 atoms): 1,270 s on 16 vCPUs (AMD EPYC).", "r²SCAN single point (255 atoms): 393 s on 16 vCPUs (AMD EPYC)."]}